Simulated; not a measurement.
{"formula": "C6H2Ag2N2O4", "space_group": "P4_3", "property": "orbital make-up of the electronic states", "method": {"name": "r²SCAN+rVV10, with Löwdin's projections of the states", "program": "our DFT code", "known_error": "In our tests on 61 crystals, our DFT code and VASP agreed within 0.05 eV on a centre and 1 point on a share nine times in ten, but another choice of orbitals often changes a share by 10 to 60% of itself, and typically moves a centre by 0.1 eV, or by 0.3 for an early metal's d and 0.7 for a metal's p."}, "notes": ["Our DFT code projects the states on free atoms' orbitals, made orthogonal by Löwdin's method, and our own script averages over energy, so counts and shares are approximate.", "A shell's centre is the mean energy of the middle 80% of its filled states, over all its element's atoms, and its marks are the means around their 10% and 90% points. Its count includes its share of the bonds, so a formally empty shell has one too.", "What a shell has below the lowest energy that is counted, as in the 2s bands of N, O and F, is left out, so its count can be short.", "Energies are from the valence-band top, and states are counted down to −12 eV. A shell may have gaps between its marks, so its centre is a mean and needn't be a level. Weight in a distant band can pull a mark far out, and the centre too.", "The shares of the highest filled and the lowest empty state are means over any states that are degenerate with them. Those within 0.3 eV can differ, since a flatter band nearby can outweigh that state.", "The rest of the states lies in shells that aren't named, such as most elements' outer s, or in no orbital, as between the atoms. Most metals' empty p shells aren't projected on, so their neighbours' counts and shares take in part of that weight.", "The remaining notes are on the crystal's structure and ground state.", "r²SCAN+rVV10 puts Cu's and Ag's filled d levels too high, so such a compound's gap is typically 0.6 to 1.1 eV too narrow, and can close."], "caution": "The crystal's structure or ground state is in some doubt; see the notes after the results.", "structure": {"cell": {"a": 7.68, "c": 11.314}, "sites": [["Ag", "4a", 0.056, 0.0783, 0], ["Ag", "4a", 0.3877, 0.4153, 0.069], ["C", "4a", 0.0928, 0.3782, 0.2362], ["C", "4a", 0.0902, 0.6757, 0.7661], ["C", "4a", 0.1159, 0.3032, 0.5146], ["C", "4a", 0.164, 0.3688, 0.8401], ["C", "4a", 0.2124, 0.551, 0.8016], ["C", "4a", 0.2434, 0.4276, 0.5343], ["O", "4a", 0.1254, 0.3571, 0.9488], ["O", "4a", 0.1307, 0.5339, 0.2562], ["O", "4a", 0.1756, 0.2476, 0.7679], ["O", "4a", 0.1911, 0.2651, 0.1902], ["N", "4a", 0.1363, 0.8422, 0.7512], ["N", "4a", 0.3823, 0.5913, 0.8048], ["H", "4a", -0.0201, 0.3387, 0.5086], ["H", "4a", 0.212, 0.5651, 0.5328]], "relaxed_in": "r²SCAN+rVV10", "starting_structure": "a measured one from the Crystallography Open Database"}, "values": {"filled_shells": {"Ag 4d": {"electrons_per_atom": 9.9, "centre_eV": -1.91, "lower_mark_eV": -3.5, "upper_mark_eV": -0.6}, "C 2p": {"electrons_per_atom": 2.1, "centre_eV": -6.11, "lower_mark_eV": -9.7, "upper_mark_eV": -2.0}, "O 2p": {"electrons_per_atom": 4.7, "centre_eV": -3.87, "lower_mark_eV": -7.4, "upper_mark_eV": -0.9}, "N 2p": {"electrons_per_atom": 3.3, "centre_eV": -5.26, "lower_mark_eV": -9.2, "upper_mark_eV": -1.8}, "H 1s": {"electrons_per_atom": 0.6, "centre_eV": -6.65, "lower_mark_eV": -9.4, "upper_mark_eV": -4.0}}, "shares_within_0.3_eV_of_the_valence_band_top_percent": {"Ag 4d": 49, "O 2p": 27, "N 2p": 11, "C 2p": 6, "H 1s": 1, "the rest": 7}, "shares_within_0.3_eV_of_the_conduction_band_bottom_percent": {"N 2p": 43, "C 2p": 41, "O 2p": 8, "Ag 4d": 3, "the rest": 6}, "shares_of_the_highest_filled_state_percent": {"Ag 4d": 48, "O 2p": 19, "N 2p": 16, "C 2p": 7, "H 1s": 1, "the rest": 8}, "shares_of_the_lowest_empty_state_percent": {"N 2p": 46, "C 2p": 35, "O 2p": 9, "Ag 4d": 5, "the rest": 5}}, "ground_state": {"method": "r²SCAN+rVV10", "program": "our DFT code", "energy_above_hull_meV_per_atom": 264, "magnetic_order": "none"}, "notes_on_the_results": {"notes": ["The remaining notes are on the crystal's structure and ground state.", "Its volume ends 5% smaller than in the measured structure from which it began."]}, "run_times": {"this_property": ["Our DFT code, r²SCAN+rVV10 single point with density of states (64 atoms, 48 k-points, 320-point k-mesh for the density of states): 7.6 min on 16 vCPUs (AMD EPYC)."]}}